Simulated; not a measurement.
{"formula": "ZrNI", "space_group": "Pmmn", "property": "dielectric response", "method": {"name": "r²SCAN perturbation theory for the field, and r²SCAN+rVV10 finite displacements for the vibrations, at 0 K", "program": "dft", "known_error": "In our tests against measurements, in r²SCAN, electronic permittivities over 5, in transition metals' compounds, were typically 16% too high (12 crystals), and static ones under 20 in those compounds were 13% off (10, mostly measured at room temperature)."}, "notes": ["The indices and the reflectance, at normal incidence, hold well below the gap and above the vibrations, and the polarisability is by Clausius and Mossotti's relation. A single permittivity is a mean over directions, and the single index and the reflectance follow from the mean electronic permittivity. The principal indices are listed lowest first, and the birefringence is their spread.", "Tensors have x along a and y in the plane of a and b, and a Born tensor is that of the atom at its site's listed position, with a row for each direction of the field.", "The listed frequencies are harmonic, at Γ and transverse, with each degenerate set given once. Stability away from Γ wasn't calculated.", "The values leave out spin–orbit coupling.", "The remaining notes are on the crystal's structure and ground state.", "The gap in r²SCAN+rVV10 is typically 20 to 30% too narrow, by our tests.", "With spin–orbit coupling a gap in r²SCAN+rVV10 is usually too narrow, so it needn't be nearer the real one than the gap without."], "structure": {"origin_choice": 2, "cell": {"a": 3.746, "b": 4.1, "c": 9.475}, "sites": [["Zr", "2a", 0.25, 0.25, 0.0902], ["N", "2b", 0.25, 0.75, 0.0246], ["I", "2b", 0.25, 0.75, 0.6668]], "relaxed_in": "r²SCAN+rVV10", "starting_structure": "a calculated one from the Materials Project"}, "values": {"static_permittivity": 15.6, "electronic_permittivity": 5.96, "ionic_permittivity": 9.6, "refractive_index": 2.44, "principal_refractive_indices": [2.201, 2.411, 2.687], "birefringence": 0.486, "reflectance_below_the_gap": 0.175, "electronic_polarisability_Å3_per_formula_unit": 10.8, "static_permittivity_tensor": [[25.0, 0, 0], [0, 15.9, 0], [0, 0, 5.81]], "electronic_permittivity_tensor": [[7.22, 0, 0], [0, 5.81, 0], [0, 0, 4.84]], "born_charges_e": [{"site": "Zr", "mean": 4.93, "tensor": [[6.43, 0, 0], [0, 5.66, 0], [0, 0, 2.7]]}, {"site": "N", "mean": -3.94, "tensor": [[-4.74, 0, 0], [0, -5.36, 0], [0, 0, -1.72]]}, {"site": "I", "mean": -0.99, "tensor": [[-1.69, 0, 0], [0, -0.31, 0], [0, 0, -0.98]]}], "infrared_active_frequencies_cm-1": [46, 96, 184, 361, 412, 569], "permittivity_that_each_adds": [0.16, 2.52, 0.13, 3.41, 3.19, 0.2], "other_optical_frequencies_cm-1": [40, 71, 113, 181, 199, 282, 412, 597, 637], "highest_polar_longitudinal_frequency_cm-1": 670}, "ground_state": {"method": "r²SCAN+rVV10", "program": "dft", "energy_above_hull_meV_per_atom": 0, "magnetic_order": "none"}, "notes_on_the_results": {"notes": ["Light that passes straight through the layers has indices of 2.411 and 2.687, which differ by 0.276.", "For a field straight across the layers the static permittivity is 5.81. Of the 9.60 that the ions add to the mean permittivity, 3.41 comes from the vibration at 361 cm⁻¹ (kinetic energy 90% N), 3.19 from that at 412 cm⁻¹ (87% N and 13% Zr) and 2.52 from that at 96 cm⁻¹ (51% Zr and 45% I). The lowest vibration that adds 0.1 or more is at 46 cm⁻¹ (47% Zr and 45% I), and adds 0.16. The polar vibrations' mean frequency, weighted by what each adds and taken over inverse squares, is 155 cm⁻¹.", "The lowest optical vibration's kinetic energy is 100% I, and the highest one's 100% N.", "The structure's symmetry forbids piezoelectricity."]}, "run_times": {"this_property": ["r²SCAN+rVV10 finite-difference Γ-point phonons with their ground state (6 atoms, 100 k-points): 23 s on 16 vCPUs (AMD EPYC).", "r²SCAN DFPT permittivity and Born charges with their ground state (6 atoms, 100 k-points, further k-points of its own for the field's response): 67 s on 4 vCPUs (AMD EPYC).", "Together these used 11 vCPU-minutes."]}}